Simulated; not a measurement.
{"formula": "Mg4Cu2Zn", "space_group": "R-3m", "property": "optical response and colour of a metal", "method": {"name": "r²SCAN", "program": "dft", "known_error": "In our tests on 21 metals, its reflectance near 633 nm missed the measured one by 4 percentage points in the median, but by 19 to 28 in copper, TiN and AuAl₂, and in an earlier test by 38 in VN."}, "notes": ["The spectrum is that of independent particles, without local fields or spin–orbit coupling. The free electrons' damping isn't calculated, but taken as 0.1 eV. The transitions between bands are smeared by 0.1 eV, and their lifetimes, which would smooth peaks and dips, are left out.", "A reflectance is a flat surface's at normal incidence, and the colour is that of its mirror reflection in daylight. They and ε are means over polarisations. The film is free-standing and has that mean ε, and the sunlight is AM1.5G. The sphere is far smaller than the wavelength, and a value for a range is a mean over photon energy. The dip is the lowest clear local minimum from 390 to 750 nm, and its place is only rough.", "r²SCAN puts the filled d bands of Cu too high, so any transitions from them begin too low, in a true metal by some tenths of an eV.", "The lowest plasmon is taken as the first energy at which ε₁ rises through zero with an ε₂ under 2, or under 5 if that zero is sharp. The strongest peak of energy loss can lie far higher. Over 8 eV ε₁ often grazes zero, so the plasmon can be many eV wide, and another zero could have counted. Its energy hasn't been tested against measurement."], "structure": {"cell": {"a": 4.47, "c": 21.257}, "sites": [["Mg", "6c", 0, 0, 0.1301], ["Mg", "6c", 0, 0, 0.3834], ["Cu", "6c", 0, 0, 0.2571], ["Zn", "3a", 0, 0, 0]], "relaxed_in": "r²SCAN", "starting_structure": "a calculated one from the Alexandria database"}, "values": {"unscreened_plasma_energy_of_free_electrons_eV": 6.81, "least_unscreened_plasma_energy_over_polarisations_eV": 6.35, "polarisation_of_plasmon_and_onset": "none, as they are those of the mean ε", "lowest_plasmon_eV": 11.54, "interband_onset_eV": null, "reflectance_percent": {"450 nm": 81, "550 nm": 80, "633 nm": 70, "650 nm": 69}, "permittivity_at_633_nm": {"ε1": -14, "ε2": 25}, "dip_in_reflectance": {"wavelength_nm": 660, "reflectance_percent": 69}, "interband_ε2": {"0.5 eV": 73, "0.75 eV": 52, "1 eV": 44, "1.25 eV": 29, "1.5 eV": 21, "2 eV": 26, "3 eV": 5.3, "5 eV": 2.3}, "plasmonic_quality_−ε1/ε2_at_633_nm": 0.55, "colour_CIELAB": {"L*": 91, "a*": -5, "b*": -2, "C*": 5}, "sunlight_absorbed_by_an_opaque_piece_percent": 21, "daylight_through_a_10_nm_film_percent": 17, "width_of_hyperbolic_range_eV": 0.0, "absorption_of_a_small_sphere_in_water_um2_per_um3": {"400 to 700 nm": 11, "700 to 1350 nm": 3.2}, "mean_interband_ε2_from_800_to_2500_nm": 40}, "ground_state": {"method": "r²SCAN", "program": "dft", "energy_above_hull_meV_per_atom": 101, "magnetic_order": "none"}, "notes_on_the_results": {"notes": ["The free electrons' plasma energy is 6.81 eV (7.0 across c and 6.4 along c). With the transitions between bands, the lowest plasmon lies at 11.54 eV, where the mean ε₁ rises through zero and ε₂, with the free electrons' part, is 0.57.", "The mean ε₂ of the transitions between bands is already over 1 at 0.3 eV, the lowest energy that is looked at, so no onset is given. A clear window, in which it stays under 1 just above the plasmon, is looked for only where the plasmon lies under 5 eV.", "At 633 nm, by axis, ε is −8.6 + 29i across c and −25 + 18i along c. Depending on the polarisation, it reflects 65% across c and 81% along c, a contrast of 15 points by the unrounded values.", "Between 0.5 and 5 eV, a small sphere of it in water absorbs with its most prominent peak at 1.84 eV, where its cross-section for each volume is 6.9 μm² per μm³ and ε is −7.8 + 23i for the polarisation that absorbs most. By 5 eV that cross-section has risen further, to 202. The sphere's plasmon needs ε₁ near −3.5 and a small ε₂."]}, "run_times": {"this_property": ["r²SCAN single point with independent-particle optics (7 atoms, 500 k-points, 84 bands, k·p interpolation between the k-points): 75 s on 4 vCPUs (Intel Xeon)."]}}